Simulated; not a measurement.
{"formula": "K3(SeO4)F", "space_group": "I4/mcm", "property": "point defect", "of": {"defect": "O on F's site"}, "method": {"name": "r²SCAN supercell at one k-point, searched from several starting structures in PBEsol, corrected for its size, and set against HSE06's band edges", "program": "VASP 6.6.1, with our DFT code for the band edges and the permittivity, and pydefect 0.10.1 for the correction"}, "notes": ["Charges from +3 to −1 were calculated, in a supercell of 72 atoms whose images lie 10.3 Å apart. There, at one mean-value k-point, away from Γ, VASP relaxed 21 defect structures with PBEsol, and then, with r²SCAN, the best at each charge that the defect held. A relaxation stops, often at its first step in the second functional, once it is predicted to gain under 4 meV more in the first or 8 meV in the second, and that gain is counted. One that runs out of steps may have up to 50 meV left. The size correction (after Kumagai and Oba) uses a static permittivity of 6.5 to 8.8 by axis.", "The remaining notes are on the crystal's structure and ground state.", "The gap in r²SCAN is typically 20 to 30% too narrow, by our tests."], "caution": "Some of these results are doubtful; see the notes after them.", "structure": {"cell": {"a": 7.282, "c": 11.429}, "sites": [["K", "4a", 0, 0, 0.25], ["K", "8h", 0.1875, 0.6875, 0], ["Se", "4b", 0, 0.5, 0.25], ["O", "16l", 0.1286, 0.6286, 0.3356], ["F", "4c", 0, 0, 0]], "relaxed_in": "r²SCAN", "starting_structure": "a calculated one from the Materials Project"}, "values": {"stable_charges": null, "transition_levels": null, "formation_energy_with_fermi_level_at_valence_band_top_eV": null, "formation_energy_with_fermi_level_in_mid_gap_eV": null}, "ground_state": {"method": "r²SCAN", "program": "our DFT code", "energy_above_hull_meV_per_atom": 0, "magnetic_order": "none"}, "notes_on_the_results": {"notes": ["The band edges are HSE06's, by our DFT code, 6.2 eV apart. Aligned by the mean electrostatic potential, HSE06's valence-band top lies 0.85 eV below r²SCAN's, and its conduction-band bottom 0.42 eV above r²SCAN's, whose gap is 4.94 eV with the supercell's settings. Unless it is said below, a deep level stays put while those edges move, so its depth changes by that edge's shift.", "The defect's levels aren't settled, since at a charge of +3 and +1 a run didn't finish or didn't settle.", "The study goes on without counting those runs of the defect, so none of the numbers below is settled. As the Fermi level rises through the gap, the defect's charge goes from +2 to +1, then 0, then −1. (+2/+1) lies 1.27 eV above the valence-band top and 4.94 eV below the conduction-band bottom. (+1/0) lies 1.49 eV above the valence-band top and 4.72 eV below the conduction-band bottom. (0/−1) lies 4.58 eV above the valence-band top and 1.63 eV below the conduction-band bottom. A missing state could only deepen the acceptor level.", "At a charge of −1, it has 6 K at 2.57 to 2.63 Å, where F had 6 K at 2.65 to 2.86 Å. At a charge of 0, with one unpaired electron and 94% of the atoms' spin on one O, it has 6 K at 2.70 to 2.90 Å, where F had 6 K at 2.65 to 2.86 Å. At a charge of +1, it has 1 O at 1.45 Å and 1 K at 2.46 Å, where F had 6 K at 2.65 to 2.86 Å (of which 5 K are now 2.88 to 5.39 Å away), and lies 3.3 Å off the site, and 2 O atoms have moved 0.7 to 0.9 Å off their sites. At a charge of +2, with one unpaired electron and 93% of the atoms' spin on two O, it has 1 O at 1.31 Å and 1 K at 2.53 Å, where F had 6 K at 2.65 to 2.86 Å (of which 5 K are now 3.15 to 5.44 Å away), and lies 3.3 Å off the site, and 2 O atoms have moved 0.6 to 0.7 Å off their sites.", "Formation energy, not settled: 0.81 eV with the Fermi level in mid-gap (−1.95 eV at the valence-band top and −0.82 eV at the conduction-band bottom), under the conditions of growth that favour the defect most, with chemical potentials, counted from the elements at 0 K, of −1.10 eV for O and −4.47 eV for F, in equilibrium with O₂ gas at 1000 K and 1 bar and solid K₆(SeO₅)(SeO₄) from the Materials Project. Under the conditions that favour it least, it costs 1.66 eV more. Where the energy is below zero, the defect would form until it had moved the Fermi level.", "At a charge of −1 the defect can capture a hole from the valence-band top, which frees 4.58 eV. Its luminescence isn't settled, since its levels aren't, so these numbers are only for information. The atoms then move, by 3.6 amu^½ Å in mass-weighted distance, and give 1.14 eV to phonons, so the emission peaks at 3.44 eV. Of that relaxation, 0.52 eV is the correction for the cell's size, mostly for the ions' polarisation beyond it. The motion and its forces are only those within the cell. By the forces that set off that motion, the phonons' mean energy is 33 meV, and so the Huang–Rhys factor is 35. That makes the band 0.45 eV wide at half its height in the cold, and 0.61 eV at 300 K. The two states' parabolas cross 2.6 eV up, which is the classical barrier to capture without light. Any error in HSE06's gap passes into these energies.", "At a charge of +3 and +1 at least one starting structure didn't settle, or rearranged the whole cell, and is left out.", "At a charge of +1 and +2 it has moved so far that it is really an interstitial beside a vacancy. Only the nearest neighbours are listed, so longer bonds may be left out."], "on_the_method": {"known_error": "This sort of defect wasn't checked systematically, but donors' levels deeper than 0.1 eV were 0.4 eV from measured ones on average, and anion vacancies' 0.6 eV; formation energies were 0.5 eV off for Schottky and Frenkel pairs, nearly all in halides, and a like calculation of neutral oxygen vacancies was 0.8 eV off."}}, "run_times": {"this_property": ["Our DFT code, r²SCAN single point (18 atoms, 32 k-points): 11 s on 4 vCPUs (Intel Xeon).", "Our DFT code, HSE06 single point (18 atoms, 16 k-points): 21 s on 16 vCPUs (Intel Xeon).", "Our DFT code, r²SCAN single point with band energies (18 atoms, 75 k-points, bands at 4 k-points): 14 s on 4 vCPUs (Intel Xeon).", "Our DFT code, r²SCAN DFPT Γ-point phonons, permittivity and Born charges with their ground state (18 atoms, 32 k-points, further k-points of its own for the field's response): 17 s on 16 vCPUs (AMD EPYC).", "pydefect, finite-size charge corrections, 21 runs: 2 to 4 s each on 4 vCPUs, summing to 54 s.", "Its runs, timed or not, include those on the perfect crystal, and any on an element, but not those behind its hull of competing phases."]}}